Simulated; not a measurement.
{"formula": "CsIn3F10", "space_group": "Pmma", "property": "shifts of the vibrations at Γ with pressure", "method": {"name": "harmonic modes at Γ, from force constants by perturbation theory in r²SCAN, in cells with 2% less and more volume, with the shape and atoms relaxed", "program": "The DFT code, with our own scripts for the modes and their slopes", "known_error": "In our tests on 14 insulators without moments, half of 62 measured slopes, all under 10 cm⁻¹ per GPa, were met within 0.4, and nine in ten within 1.1."}, "notes": ["A Grüneisen parameter is −d ln ν/d ln V, and a slope is that times the frequency over the bulk modulus, both at zero pressure and 0 K.", "Under 50 cm⁻¹ neither a Grüneisen parameter nor a slope counts as a value, since a small error in the forces can change them much.", "In our tests, two codes' Grüneisen parameters differed by up to 0.15 for lines above 170 cm⁻¹, and mostly by up to 0.4 for those from 90 to 150, and none under 90 was compared. For a line near 90 cm⁻¹ that pressure softens fast, they were −5.9 and −4.4.", "Polar modes are taken at their transverse frequencies.", "Wavevectors q are in the reciprocal axes of the conventional cell.", "The remaining notes are on the crystal's structure and ground state.", "The gap of a halide in r²SCAN is typically 25 to 35% too narrow, by our tests."], "caution": "Some of these results are doubtful; see the notes after them.", "structure": {"cell": {"a": 8.142, "b": 7.778, "c": 6.822}, "sites": [["Cs", "2e", 0.25, 0, 0.0219], ["In", "2b", 0, 0.5, 0], ["In", "4h", 0, 0.2302, 0.5], ["F", "2d", 0, 0.5, 0.5], ["F", "2f", 0.25, 0.5, 0.075], ["F", "4i", 0.0286, 0, 0.6737], ["F", "4k", 0.25, 0.2207, 0.4334], ["F", "8l", 0.0445, 0.3023, 0.8032]], "relaxed_in": "r²SCAN", "starting_structure": "a calculated one from the Materials Cloud three-dimensional crystals database, as copied in the data set Massive Atomic Diversity"}, "values": {"highest_mode_slope_cm-1_per_GPa": 6.2, "highest_mode_gruneisen_parameter": 0.47, "least_gruneisen_parameter_of_modes_from_50_cm-1": -1.7, "modes": [{"frequency_cm-1": 10, "symmetry": "B3u", "allowed_in": "infrared", "gruneisen_parameter": null, "slope_cm-1_per_GPa": null, "kinetic_energy_and_motion": "F 58%, In 34%"}, {"frequency_cm-1": 37, "symmetry": "B3g", "allowed_in": "Raman", "gruneisen_parameter": null, "slope_cm-1_per_GPa": null, "kinetic_energy_and_motion": "Cs 98%"}, {"frequency_cm-1": 42, "symmetry": "B1u", "allowed_in": "infrared", "gruneisen_parameter": null, "slope_cm-1_per_GPa": null, "kinetic_energy_and_motion": "F 99%"}, {"frequency_cm-1": 46, "symmetry": "B2u", "allowed_in": "infrared", "gruneisen_parameter": null, "slope_cm-1_per_GPa": null, "kinetic_energy_and_motion": "Cs 77%"}, {"frequency_cm-1": 54, "symmetry": "Au", "allowed_in": "neither Raman nor infrared", "gruneisen_parameter": -0.9, "slope_cm-1_per_GPa": -1.1, "kinetic_energy_and_motion": "In 73%, F 27%"}, {"frequency_cm-1": 61, "symmetry": "B3u", "allowed_in": "infrared", "gruneisen_parameter": 2.0, "slope_cm-1_per_GPa": 2.7, "kinetic_energy_and_motion": "Cs 58%, In 27%"}, {"frequency_cm-1": 61, "symmetry": "Ag", "allowed_in": "Raman", "gruneisen_parameter": 5.5, "slope_cm-1_per_GPa": 7.7, "kinetic_energy_and_motion": "Cs 85%"}, {"frequency_cm-1": 63, "symmetry": "B3u", "allowed_in": "infrared", "gruneisen_parameter": 0.4, "slope_cm-1_per_GPa": 0.5, "kinetic_energy_and_motion": "In 55%, F 34%"}, {"frequency_cm-1": 71, "symmetry": "B3g", "allowed_in": "Raman", "gruneisen_parameter": 4.7, "slope_cm-1_per_GPa": 7.5, "kinetic_energy_and_motion": "F 95%"}, {"frequency_cm-1": 72, "symmetry": "B1g", "allowed_in": "Raman", "gruneisen_parameter": -1.2, "slope_cm-1_per_GPa": -1.9, "kinetic_energy_and_motion": "In 67%, F 33%"}, {"frequency_cm-1": 78, "symmetry": "B1u", "allowed_in": "infrared", "gruneisen_parameter": 0.7, "slope_cm-1_per_GPa": 1.3, "kinetic_energy_and_motion": "F 73%, Cs 23%"}, {"frequency_cm-1": 81, "symmetry": "B2g", "allowed_in": "Raman", "gruneisen_parameter": 1.6, "slope_cm-1_per_GPa": 3.0, "kinetic_energy_and_motion": "Cs 94%"}, {"frequency_cm-1": 83, "symmetry": "B1u", "allowed_in": "infrared", "gruneisen_parameter": 2.9, "slope_cm-1_per_GPa": 5.5, "kinetic_energy_and_motion": "Cs 54%, F 29%, In 17%"}, {"frequency_cm-1": 92, "symmetry": "B3u", "allowed_in": "infrared", "gruneisen_parameter": -1.2, "slope_cm-1_per_GPa": -2.5, "kinetic_energy_and_motion": "F 64%, In 35%"}, {"frequency_cm-1": 97, "symmetry": "B3u", "allowed_in": "infrared", "gruneisen_parameter": -1.7, "slope_cm-1_per_GPa": -3.8, "kinetic_energy_and_motion": "F 57%, In 42%"}, {"frequency_cm-1": 102, "symmetry": "B1u", "allowed_in": "infrared", "gruneisen_parameter": -0.5, "slope_cm-1_per_GPa": -1.1, "kinetic_energy_and_motion": "F 71%, In 29%"}, {"frequency_cm-1": 110, "symmetry": "Ag", "allowed_in": "Raman", "gruneisen_parameter": 2.6, "slope_cm-1_per_GPa": 6.4, "kinetic_energy_and_motion": "F 85%"}, {"frequency_cm-1": 111, "symmetry": "B3g", "allowed_in": "Raman", "gruneisen_parameter": 1.6, "slope_cm-1_per_GPa": 4.0, "kinetic_energy_and_motion": "F 53%, In 47%"}, {"frequency_cm-1": 111, "symmetry": "B2g", "allowed_in": "Raman", "gruneisen_parameter": 0.3, "slope_cm-1_per_GPa": 0.7, "kinetic_energy_and_motion": "F 95%"}, {"frequency_cm-1": 112, "symmetry": "B2u", "allowed_in": "infrared", "gruneisen_parameter": 2.1, "slope_cm-1_per_GPa": 5.4, "kinetic_energy_and_motion": "F 75%, In 25%"}, {"frequency_cm-1": 121, "symmetry": "Ag", "allowed_in": "Raman", "gruneisen_parameter": 6.8, "slope_cm-1_per_GPa": 18.7, "kinetic_energy_and_motion": "F 99%"}, {"frequency_cm-1": 126, "symmetry": "B1g", "allowed_in": "Raman", "gruneisen_parameter": -0.7, "slope_cm-1_per_GPa": -2.1, "kinetic_energy_and_motion": "F 54%, In 46%"}, {"frequency_cm-1": 127, "symmetry": "B2u", "allowed_in": "infrared", "gruneisen_parameter": 2.1, "slope_cm-1_per_GPa": 6.2, "kinetic_energy_and_motion": "F 84%"}, {"frequency_cm-1": 128, "symmetry": "Au", "allowed_in": "neither Raman nor infrared", "gruneisen_parameter": 0.5, "slope_cm-1_per_GPa": 1.3, "kinetic_energy_and_motion": "F 90%"}, {"frequency_cm-1": 139, "symmetry": "B1u", "allowed_in": "infrared", "gruneisen_parameter": 0.0, "slope_cm-1_per_GPa": 0.0, "kinetic_energy_and_motion": "F 67%, In 33%"}, {"frequency_cm-1": 142, "symmetry": "B1g", "allowed_in": "Raman", "gruneisen_parameter": -0.2, "slope_cm-1_per_GPa": -0.8, "kinetic_energy_and_motion": "In 54%, F 46%"}, {"frequency_cm-1": 146, "symmetry": "B3g", "allowed_in": "Raman", "gruneisen_parameter": -0.1, "slope_cm-1_per_GPa": -0.4, "kinetic_energy_and_motion": "F 100%"}, {"frequency_cm-1": 146, "symmetry": "B2u", "allowed_in": "infrared", "gruneisen_parameter": 0.7, "slope_cm-1_per_GPa": 2.2, "kinetic_energy_and_motion": "F 95%"}, {"frequency_cm-1": 150, "symmetry": "B3u", "allowed_in": "infrared", "gruneisen_parameter": -0.7, "slope_cm-1_per_GPa": -2.3, "kinetic_energy_and_motion": "F 72%, In 28%"}, {"frequency_cm-1": 154, "symmetry": "B2g", "allowed_in": "Raman", "gruneisen_parameter": 0.6, "slope_cm-1_per_GPa": 2.1, "kinetic_energy_and_motion": "F 100%"}, {"frequency_cm-1": 156, "symmetry": "Ag", "allowed_in": "Raman", "gruneisen_parameter": 0.5, "slope_cm-1_per_GPa": 1.6, "kinetic_energy_and_motion": "F 88%"}, {"frequency_cm-1": 157, "symmetry": "B1u", "allowed_in": "infrared", "gruneisen_parameter": 0.5, "slope_cm-1_per_GPa": 1.8, "kinetic_energy_and_motion": "F 56%, In 41%"}, {"frequency_cm-1": 160, "symmetry": "Au", "allowed_in": "neither Raman nor infrared", "gruneisen_parameter": 0.6, "slope_cm-1_per_GPa": 2.0, "kinetic_energy_and_motion": "In 73%, F 27%"}, {"frequency_cm-1": 164, "symmetry": "B3g", "allowed_in": "Raman", "gruneisen_parameter": 0.4, "slope_cm-1_per_GPa": 1.5, "kinetic_energy_and_motion": "F 51%, In 49%"}, {"frequency_cm-1": 181, "symmetry": "B2u", "allowed_in": "infrared", "gruneisen_parameter": 0.59, "slope_cm-1_per_GPa": 2.4, "kinetic_energy_and_motion": "F 55%, In 44%"}, {"frequency_cm-1": 184, "symmetry": "B3g", "allowed_in": "Raman", "gruneisen_parameter": 0.01, "slope_cm-1_per_GPa": 0.1, "kinetic_energy_and_motion": "F 96%"}, {"frequency_cm-1": 184, "symmetry": "B1u", "allowed_in": "infrared", "gruneisen_parameter": 1.11, "slope_cm-1_per_GPa": 4.7, "kinetic_energy_and_motion": "F 82%, In 18%"}, {"frequency_cm-1": 193, "symmetry": "B3u", "allowed_in": "infrared", "gruneisen_parameter": 0.04, "slope_cm-1_per_GPa": 0.2, "kinetic_energy_and_motion": "F 77%, In 23%"}, {"frequency_cm-1": 195, "symmetry": "Ag", "allowed_in": "Raman", "gruneisen_parameter": 2.5, "slope_cm-1_per_GPa": 11.1, "kinetic_energy_and_motion": "F 99%"}, {"frequency_cm-1": 204, "symmetry": "B2u", "allowed_in": "infrared", "gruneisen_parameter": 2.47, "slope_cm-1_per_GPa": 11.4, "kinetic_energy_and_motion": "F 99%"}, {"frequency_cm-1": 215, "symmetry": "B3u", "allowed_in": "infrared", "gruneisen_parameter": 1.33, "slope_cm-1_per_GPa": 6.5, "kinetic_energy_and_motion": "F 50%, In 50%"}, {"frequency_cm-1": 226, "symmetry": "B1u", "allowed_in": "infrared", "gruneisen_parameter": 0.79, "slope_cm-1_per_GPa": 4.0, "kinetic_energy_and_motion": "F 90%"}, {"frequency_cm-1": 233, "symmetry": "B2g", "allowed_in": "Raman", "gruneisen_parameter": 0.49, "slope_cm-1_per_GPa": 2.6, "kinetic_energy_and_motion": "In 94%"}, {"frequency_cm-1": 236, "symmetry": "Ag", "allowed_in": "Raman", "gruneisen_parameter": 1.65, "slope_cm-1_per_GPa": 8.9, "kinetic_energy_and_motion": "F 96%"}, {"frequency_cm-1": 249, "symmetry": "B1u", "allowed_in": "infrared", "gruneisen_parameter": 1.88, "slope_cm-1_per_GPa": 10.6, "kinetic_energy_and_motion": "F 74%, In 26%"}, {"frequency_cm-1": 251, "symmetry": "B1g", "allowed_in": "Raman", "gruneisen_parameter": 1.51, "slope_cm-1_per_GPa": 8.6, "kinetic_energy_and_motion": "F 80%, In 20%"}, {"frequency_cm-1": 252, "symmetry": "Ag", "allowed_in": "Raman", "gruneisen_parameter": 0.72, "slope_cm-1_per_GPa": 4.1, "kinetic_energy_and_motion": "In 69%, F 31%"}, {"frequency_cm-1": 257, "symmetry": "B3g", "allowed_in": "Raman", "gruneisen_parameter": 1.84, "slope_cm-1_per_GPa": 10.7, "kinetic_energy_and_motion": "F 65%, In 35%"}, {"frequency_cm-1": 266, "symmetry": "Au", "allowed_in": "neither Raman nor infrared", "gruneisen_parameter": 0.63, "slope_cm-1_per_GPa": 3.8, "kinetic_energy_and_motion": "F 79%, In 21%"}, {"frequency_cm-1": 269, "symmetry": "B1u", "allowed_in": "infrared", "gruneisen_parameter": 1.32, "slope_cm-1_per_GPa": 8.1, "kinetic_energy_and_motion": "In 62%, F 38%"}, {"frequency_cm-1": 276, "symmetry": "B2u", "allowed_in": "infrared", "gruneisen_parameter": 0.79, "slope_cm-1_per_GPa": 4.9, "kinetic_energy_and_motion": "F 76%, In 24%"}, {"frequency_cm-1": 277, "symmetry": "B3g", "allowed_in": "Raman", "gruneisen_parameter": 1.75, "slope_cm-1_per_GPa": 11.0, "kinetic_energy_and_motion": "In 58%, F 42%"}, {"frequency_cm-1": 280, "symmetry": "B2g", "allowed_in": "Raman", "gruneisen_parameter": 0.52, "slope_cm-1_per_GPa": 3.3, "kinetic_energy_and_motion": "F 97%"}, {"frequency_cm-1": 297, "symmetry": "B1g", "allowed_in": "Raman", "gruneisen_parameter": 1.08, "slope_cm-1_per_GPa": 7.3, "kinetic_energy_and_motion": "F 100%; stretches In–F"}, {"frequency_cm-1": 298, "symmetry": "Ag", "allowed_in": "Raman", "gruneisen_parameter": 0.63, "slope_cm-1_per_GPa": 4.3, "kinetic_energy_and_motion": "F 91%"}, {"frequency_cm-1": 299, "symmetry": "B3u", "allowed_in": "infrared", "gruneisen_parameter": 0.6, "slope_cm-1_per_GPa": 4.1, "kinetic_energy_and_motion": "F 87%"}, {"frequency_cm-1": 299, "symmetry": "B3g", "allowed_in": "Raman", "gruneisen_parameter": 1.13, "slope_cm-1_per_GPa": 7.7, "kinetic_energy_and_motion": "F 99%; stretches In–F"}, {"frequency_cm-1": 304, "symmetry": "B1u", "allowed_in": "infrared", "gruneisen_parameter": 0.53, "slope_cm-1_per_GPa": 3.6, "kinetic_energy_and_motion": "F 70%, In 30%"}, {"frequency_cm-1": 314, "symmetry": "B1u", "allowed_in": "infrared", "gruneisen_parameter": 1.02, "slope_cm-1_per_GPa": 7.3, "kinetic_energy_and_motion": "F 52%, In 48%"}, {"frequency_cm-1": 332, "symmetry": "B3u", "allowed_in": "infrared", "gruneisen_parameter": 0.74, "slope_cm-1_per_GPa": 5.6, "kinetic_energy_and_motion": "F 87%"}, {"frequency_cm-1": 340, "symmetry": "B1u", "allowed_in": "infrared", "gruneisen_parameter": 1.05, "slope_cm-1_per_GPa": 8.1, "kinetic_energy_and_motion": "F 81%, In 19%"}, {"frequency_cm-1": 357, "symmetry": "Au", "allowed_in": "neither Raman nor infrared", "gruneisen_parameter": 1.02, "slope_cm-1_per_GPa": 8.2, "kinetic_energy_and_motion": "F 95%; stretches In–F"}, {"frequency_cm-1": 386, "symmetry": "B2u", "allowed_in": "infrared", "gruneisen_parameter": 0.79, "slope_cm-1_per_GPa": 6.9, "kinetic_energy_and_motion": "F 91%; stretches In–F"}, {"frequency_cm-1": 397, "symmetry": "B2g", "allowed_in": "Raman", "gruneisen_parameter": 0.55, "slope_cm-1_per_GPa": 5.0, "kinetic_energy_and_motion": "F 100%; stretches In–F"}, {"frequency_cm-1": 449, "symmetry": "B2g", "allowed_in": "Raman", "gruneisen_parameter": 0.51, "slope_cm-1_per_GPa": 5.2, "kinetic_energy_and_motion": "F 98%; stretches In–F"}, {"frequency_cm-1": 457, "symmetry": "Au", "allowed_in": "neither Raman nor infrared", "gruneisen_parameter": 0.74, "slope_cm-1_per_GPa": 7.7, "kinetic_energy_and_motion": "F 93%; stretches In–F"}, {"frequency_cm-1": 458, "symmetry": "Ag", "allowed_in": "Raman", "gruneisen_parameter": 0.57, "slope_cm-1_per_GPa": 6.0, "kinetic_energy_and_motion": "F 97%; stretches In–F"}, {"frequency_cm-1": 459, "symmetry": "B1g", "allowed_in": "Raman", "gruneisen_parameter": 0.63, "slope_cm-1_per_GPa": 6.6, "kinetic_energy_and_motion": "F 98%; stretches In–F"}, {"frequency_cm-1": 462, "symmetry": "B3g", "allowed_in": "Raman", "gruneisen_parameter": 0.67, "slope_cm-1_per_GPa": 7.0, "kinetic_energy_and_motion": "F 99%; stretches In–F"}, {"frequency_cm-1": 472, "symmetry": "B3u", "allowed_in": "infrared", "gruneisen_parameter": 0.51, "slope_cm-1_per_GPa": 5.5, "kinetic_energy_and_motion": "F 89%; stretches In–F"}, {"frequency_cm-1": 476, "symmetry": "B1u", "allowed_in": "infrared", "gruneisen_parameter": 0.57, "slope_cm-1_per_GPa": 6.1, "kinetic_energy_and_motion": "F 89%; stretches In–F"}, {"frequency_cm-1": 482, "symmetry": "Au", "allowed_in": "neither Raman nor infrared", "gruneisen_parameter": 0.88, "slope_cm-1_per_GPa": 9.6, "kinetic_energy_and_motion": "F 92%; stretches In–F"}, {"frequency_cm-1": 483, "symmetry": "B2u", "allowed_in": "infrared", "gruneisen_parameter": 0.87, "slope_cm-1_per_GPa": 9.5, "kinetic_energy_and_motion": "F 92%; stretches In–F"}, {"frequency_cm-1": 493, "symmetry": "B3u", "allowed_in": "infrared", "gruneisen_parameter": 0.09, "slope_cm-1_per_GPa": 1.0, "kinetic_energy_and_motion": "F 90%; stretches In–F"}, {"frequency_cm-1": 513, "symmetry": "B1g", "allowed_in": "Raman", "gruneisen_parameter": 0.79, "slope_cm-1_per_GPa": 9.3, "kinetic_energy_and_motion": "F 90%; stretches In–F"}, {"frequency_cm-1": 515, "symmetry": "B3u", "allowed_in": "infrared", "gruneisen_parameter": 0.78, "slope_cm-1_per_GPa": 9.1, "kinetic_energy_and_motion": "F 90%; stretches In–F"}, {"frequency_cm-1": 532, "symmetry": "Ag", "allowed_in": "Raman", "gruneisen_parameter": 0.35, "slope_cm-1_per_GPa": 4.2, "kinetic_energy_and_motion": "F 99%; stretches In–F"}, {"frequency_cm-1": 541, "symmetry": "B2g", "allowed_in": "Raman", "gruneisen_parameter": 0.37, "slope_cm-1_per_GPa": 4.6, "kinetic_energy_and_motion": "F 100%; stretches In–F"}, {"frequency_cm-1": 561, "symmetry": "B2u", "allowed_in": "infrared", "gruneisen_parameter": 0.53, "slope_cm-1_per_GPa": 6.8, "kinetic_energy_and_motion": "F 95%; stretches In–F"}, {"frequency_cm-1": 565, "symmetry": "B2g", "allowed_in": "Raman", "gruneisen_parameter": 0.18, "slope_cm-1_per_GPa": 2.3, "kinetic_energy_and_motion": "F 100%; stretches In–F"}, {"frequency_cm-1": 582, "symmetry": "Au", "allowed_in": "neither Raman nor infrared", "gruneisen_parameter": 0.47, "slope_cm-1_per_GPa": 6.2, "kinetic_energy_and_motion": "F 98%; stretches In–F"}], "bulk_modulus_GPa": 44, "percent_change_of_axes_for_1_percent_of_volume": {"a": 0.46, "b": 0.12, "c": 0.42}}, "ground_state": {"method": "r²SCAN", "program": "dft", "energy_above_hull_meV_per_atom": 0, "magnetic_order": "none"}, "notes_on_the_results": {"notes": ["The line at 10 cm⁻¹ would turn imaginary within the range of volume, so its slope holds only close to the relaxed crystal.", "The lowest frequency is too near zero to tell whether the crystal would distort, since for such a vibration a real one under 20 cm⁻¹ can't be told from an imaginary one.", "Its harmonic spectrum, by frozen waves, leaves it unsettled whether any mode is imaginary. The lowest came out at 8i cm⁻¹ at q = (0, 1/2, 0)."]}, "run_times": {"this_property": ["r²SCAN relaxation in a fixed cell, 6 runs (28 atoms, 96 k-points): from 18 s (2 steps) to 28 s (5 steps) on 16 vCPUs (AMD EPYC), summing to 2.4 min.", "r²SCAN DFPT Γ-point phonons with their ground state, 3 runs (28 atoms, 24 k-points): 48 to 96 s each on 16 vCPUs, summing to 3.7 min.", "Together these used 98 vCPU-minutes."]}}